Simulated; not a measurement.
{"formula": "TiRhZn2", "space_group": "P2_1/m", "property": "orbital make-up of the electronic states", "method": {"name": "r²SCAN, with Löwdin's projections of the states", "program": "our DFT code", "known_error": "In our tests on 61 crystals, our DFT code and VASP agreed within 0.05 eV on a centre and 1 point on a share nine times in ten, but another choice of orbitals often changes a share by 10 to 60% of itself, and typically moves a centre by 0.1 eV, or by 0.3 for an early metal's d and 0.7 for a metal's p."}, "notes": ["Our DFT code projects the states on free atoms' orbitals, made orthogonal by Löwdin's method, and our own script averages over energy, so counts and shares are approximate.", "A shell's centre is the mean energy of the middle 80% of its filled states, over all its element's atoms, and its marks are the means around their 10% and 90% points. Its count includes its share of the bonds, so a formally empty shell has one too.", "In our tests against measurement (in arXiv:1505.05245 and arXiv:2007.11150), r²SCAN put the d states of Zn and Cd 1.6 to 3.2 eV too high.", "Energies are from the Fermi level, and states are counted down to −12 eV, or −17 for Ti 3d and Zn 3d. A shell may have gaps between its marks, so its centre is a mean and needn't be a level. Weight in a distant band can pull a mark far out, and the centre too.", "Densities of states are of both spins, and are converged to about 5%, except beside narrow peaks and in dips. Those at the Fermi level are averaged over about 0.1 eV, so beside a steep edge they take in its tail.", "The rest of the states lies in shells that aren't named, such as most elements' outer s, or in no orbital, as between the atoms. Most metals' empty p shells aren't projected on, so their neighbours' counts and shares take in part of that weight."], "values": {"filled_shells": {"Ti 3d": {"electrons_per_atom": 3.0, "centre_eV": -2.14, "lower_mark_eV": -5.1, "upper_mark_eV": -0.3}, "Rh 4d": {"electrons_per_atom": 8.5, "centre_eV": -3.08, "lower_mark_eV": -4.8, "upper_mark_eV": -1.6}, "Zn 3d": {"electrons_per_atom": 10.0, "centre_eV": -7.58, "lower_mark_eV": -8.1, "upper_mark_eV": -7.0}}, "states_at_the_fermi_level_per_eV_per_atom": 0.54, "mean_states_per_eV_per_atom_in_ranges_from_the_fermi_level": {"−1.5 to 0 eV": 0.53, "−0.3 to 0 eV": 0.49, "0 to 0.3 eV": 0.47, "0 to 1.5 eV": 0.78}, "shares_at_the_fermi_level_percent": {"Ti 3d": 53, "Rh 4d": 23, "Zn 3d": 1, "the rest": 23}, "states_at_the_fermi_level_per_eV_per_atom_of_its_element": {"Ti 3d": 1.13, "Rh 4d": 0.5, "Zn 3d": 0.015}}, "structure": {"cell": {"a": 5.328, "b": 4.272, "c": 5.423, "beta": 112.55}, "sites": [["Ti", "2e", 0.1383, 0.25, 0.367], ["Rh", "2e", 0.6506, 0.25, 0.3742], ["Zn", "2e", 0.1859, 0.25, 0.8759], ["Zn", "2e", 0.6709, 0.25, 0.8644]], "relaxed_in": "r²SCAN", "starting_structure": "a calculated one from the Alexandria database"}, "ground_state": {"method": "r²SCAN", "program": "our DFT code", "energy_above_hull_meV_per_atom": 71, "magnetic_order": "none"}, "notes_on_the_results": {"notes": ["Within 1.5 eV of the Fermi level the density of states, per eV and atom and averaged over about 0.1 eV, is highest (1.21) at +1.40 eV. Within 1.5 eV of the Fermi level it is lowest (0.42) at the lower end of that range."]}, "run_times": {"this_property": ["Our DFT code, r²SCAN single point with density of states (8 atoms, 392 k-points, 2,730-point k-mesh for the density of states): 21 s on 16 vCPUs (AMD EPYC)."]}}